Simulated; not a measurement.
{"formula": "CsMoO3(IO3)", "space_group": "Pna2_1", "property": "relaxed structure and formation energy", "method": {"name": "r²SCAN", "program": "dft", "known_error": "On oxides and halides in our tests, it missed measured formation enthalpies by 0.07 eV per atom and volumes by 1% on average. Its competing phases and elements may have used any of our builds. Put on one zero, their energies agreed within 0.13 meV per atom in nine of ten, but about one magnetic run in fifty ended in another state."}, "notes": ["A learned potential took the relaxation's first steps, and DFT finished it. No distortion of lower symmetry was looked for, except any that an order of spins or orbitals brings, so the crystal may be unstable against one.", "The values with spin–orbit coupling rest on a further run, with no atom moved. All the others leave it out.", "The hull is built from a list of measured and predicted phases of these elements, in the same method. Most of those were relaxed by a learned potential and then loosely by DFT, which in a few left the potential's cell as it was.", "In our tests the cohesive energies of 22 transition metals missed by 0.4 eV per atom on average, and a compound carries its elements' errors in proportion.", "A label such as O1 counts that element's sites, in the structure's order.", "The formation energy is relative to bcc Cs, bcc Mo, solid I₂ and O₂ molecules.", "Our list of phases has no other structure of this formula, so none was compared.", "The gap in r²SCAN is typically 20 to 30% too narrow, by our tests."], "structure": {"cell": {"a": 7.926, "b": 10.492, "c": 7.44}, "sites": [["Cs", "4a", 0.0151, 0.1225, 0], ["Mo", "4a", 0.0063, 0.4718, 0.2302], ["I", "4a", 0.2255, 0.7393, 0.0571], ["O", "4a", 0.0569, 0.51, 0.9683], ["O", "4a", 0.0727, 0.1582, 0.5457], ["O", "4a", 0.1385, 0.6425, 0.671], ["O", "4a", 0.1399, 0.6546, 0.2544], ["O", "4a", 0.1896, 0.3862, 0.2619], ["O", "4a", 0.2165, 0.3835, 0.6767]], "relaxed_in": "r²SCAN", "before_relaxation": {"source": "a measured one from the Crystallography Open Database", "space_group": "Pna2_1", "cell": {"a": 7.863, "b": 10.392, "c": 7.387}, "sites": [["Cs", "4a", 0.0144, 0.1198, 0], ["Mo", "4a", 0.0054, 0.4713, 0.229], ["I", "4a", 0.225, 0.7386, 0.0607], ["O", "4a", 0.0607, 0.5135, 0.9693], ["O", "4a", 0.0732, 0.1575, 0.5484], ["O", "4a", 0.1367, 0.6458, 0.6692], ["O", "4a", 0.1402, 0.6562, 0.261], ["O", "4a", 0.1902, 0.3867, 0.2612], ["O", "4a", 0.2169, 0.3852, 0.677]]}}, "values": {"formation_energy_eV_per_atom": -1.509, "energy_above_hull_meV_per_atom": 0, "cohesive_energy_eV_per_atom": 4.24, "band_gap_eV": 2.86, "gap_is_direct": true, "least_direct_gap_eV": 2.86, "density_g_per_cm3": 4.85, "volume_Å3_per_atom": 17.19, "magnetic_order": "none", "formation_energy_with_spin_orbit_eV_per_atom": -1.502, "band_gap_with_spin_orbit_eV": 2.86, "least_direct_gap_with_spin_orbit_eV": 2.86, "dimensions_of_bonding": 3, "is_polar": true, "nearest_neighbours_Å": {"Mo–O": 1.72, "I–O": 1.81, "Cs–O": 3.03}, "neighbours": {"Cs": "9 O at 3.03 to 3.54 Å [1 more O at 3.66 Å]", "Mo": "6 O at 1.72 to 2.36 Å [MoO₆ octahedron, uneven bonds, angles 79 to 104°]", "I": "3 O (2 at 1.81 and 1 at 1.85 Å) [IO₃ trigonal pyramid]", "O1": "2 Mo at 1.85 and 2.03 Å (152° apart)", "O2": "1 I at 1.81 Å and 2 Cs at 3.04 and 3.43 Å", "O3": "1 Mo at 1.72 Å and 2 Cs at 3.03 Å", "O4 and O6": "1 I at 1.81 to 1.85 Å, 1 Mo at 2.20 to 2.36 Å (I–O–Mo 122 to 144°) and 2 Cs at 3.21 to 3.54 Å", "O5": "1 Mo at 1.72 Å and 1 Cs at 3.23 Å"}, "shortest_distances_of_other_pairs_Å": {"Mo–Mo": 3.77}, "lowest_mixture_of_other_formulas": [{"formula": "Cs2I4O11", "space_group": "P2_1/c", "share_of_atoms": 0.472, "formation_energy_eV_per_atom": -0.713, "structure_is_from": "the Materials Project"}, {"formula": "Cs2Mo5O16", "space_group": "C2/c", "share_of_atoms": 0.319, "formation_energy_eV_per_atom": -2.172, "structure_is_from": "the Materials Project"}, {"formula": "Cs2Mo3O10", "space_group": "C2/c", "share_of_atoms": 0.208, "formation_energy_eV_per_atom": -2.223, "structure_is_from": "the Materials Project"}], "energy_above_that_mixture_meV_per_atom": -15}, "measured": ["Measured at 193 K: a = 7.863 Å, b = 10.392 Å and c = 7.387 Å (Journal of the American Chemical Society, 2002; COD 4114650). The relaxed volume is 2.5% larger. In the measured cell, the relaxed fractional coordinates put every atom within 0.05 Å of its measured place.", "Measured: band gap 3.1 eV (approximate)."], "notes_on_the_results": {"notes": ["Through its 6 O, Mo shares corners with 2 Mo (Mo–O–Mo 152°) and 2 I. Through its 3 O, I shares corners with 2 Mo. That count leaves out Cs.", "The relaxed crystal is itself among the listed phases, one from the Materials Project, and the Materials Project or the COD lists a sample in its space group.", "No moments survive from a start with parallel spins.", "The band gap is direct, at Γ."]}, "run_times": {"relaxation_and_ground_state": ["The learned potential PET-MAD, first guess at the structure, which DFT may not use (36 atoms): 14 s on 4 vCPUs (AMD EPYC).", "r²SCAN single point, 2 runs (36 atoms): 17 s (3×3×3 k-mesh, spin-polarised) and 23 s (72 k-points) on 16 vCPUs (AMD EPYC).", "r²SCAN single point (36 atoms, 12 k-points): 19 s on 4 vCPUs (AMD EPYC).", "r²SCAN relaxation (36 atoms, 3×3×3 k-mesh, 8 steps): 30 s on 16 vCPUs (AMD EPYC).", "r²SCAN single point with band energies, 2 runs (36 atoms, 3×3×3 k-mesh): 13 s (bands at 4 k-points) and 34 s (bands at 42 k-points) on 16 vCPUs (AMD EPYC).", "r²SCAN+SOC single point with band energies (36 atoms, 12 k-points, bands at 11 k-points): 46 s on 16 vCPUs (AMD EPYC).", "Together these used 46 vCPU-minutes."]}}